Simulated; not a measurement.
{"formula": "Hf3Pd4As4", "space_group": "Pm", "property": "relaxed structure and formation energy", "method": {"name": "r²SCAN", "program": "dft", "known_error": "On compounds other than oxides and halides in our tests, it missed measured formation enthalpies by 0.06 eV per atom and volumes by 1.6% on average. Its competing phases and elements may have used any of our builds. Put on one zero, their energies agreed within 0.13 meV per atom in nine of ten, but about one magnetic run in fifty ended in another state."}, "notes": ["A learned potential took the relaxation's first steps, and DFT finished it. No distortion of lower symmetry was looked for, except any that an order of spins or orbitals brings, so the crystal may be unstable against one.", "The values with spin–orbit coupling rest on a further run, with no atom moved. All the others leave it out.", "The hull is built from a list of measured and predicted phases of these elements, in the same method. Most of those were relaxed by a learned potential and then loosely by DFT, which in a few left the potential's cell as it was.", "In our tests the cohesive energies of 22 transition metals missed by 0.4 eV per atom on average, and a compound carries its elements' errors in proportion.", "The states at the Fermi level are averaged over about 0.1 eV.", "A label such as Hf1 counts that element's sites, in the structure's order.", "The formation energy is relative to hcp Hf, fcc Pd (ferromagnetic in r²SCAN, unlike the real metal; the moments lower that metal by about 10 meV per Pd atom) and black As (not its usual form).", "Our list of phases has no other structure of this formula, so none was compared."], "structure": {"cell": {"a": 6.593, "b": 3.894, "c": 7.689, "beta": 90.56}, "sites": [["Hf", "1a", 0, 0, 0], ["Hf", "1a", 0.4949, 0, 0.1302], ["Hf", "1b", 0.5782, 0.5, 0.5094], ["Pd", "1a", 0.4103, 0, 0.7562], ["Pd", "1a", 0.8945, 0, 0.3808], ["Pd", "1b", 0.1898, 0.5, 0.2571], ["Pd", "1b", 0.6767, 0.5, 0.8796], ["As", "1a", 0.2965, 0, 0.445], ["As", "1a", 0.818, 0, 0.6942], ["As", "1b", 0.27, 0.5, 0.9343], ["As", "1b", 0.7831, 0.5, 0.1934]], "relaxed_in": "r²SCAN", "before_relaxation": {"source": "a calculated one from the Open Quantum Materials Database", "space_group": "Pm", "cell": {"a": 6.585, "b": 3.924, "c": 7.721, "beta": 90.56}, "sites": [["Hf", "1a", 0, 0, 0], ["Hf", "1a", 0.4945, 0, 0.1281], ["Hf", "1b", 0.5762, 0.5, 0.5065], ["Pd", "1a", 0.4077, 0, 0.7539], ["Pd", "1a", 0.8926, 0, 0.3792], ["Pd", "1b", 0.1895, 0.5, 0.2556], ["Pd", "1b", 0.6763, 0.5, 0.8768], ["As", "1a", 0.2938, 0, 0.443], ["As", "1a", 0.8185, 0, 0.6932], ["As", "1b", 0.2687, 0.5, 0.9307], ["As", "1b", 0.7825, 0.5, 0.1913]]}}, "values": {"formation_energy_eV_per_atom": -0.847, "energy_above_hull_meV_per_atom": 0, "cohesive_energy_eV_per_atom": 5.12, "band_gap_eV": 0.0, "states_at_fermi_level_per_eV_per_atom": 0.08, "unenhanced_sommerfeld_coefficient_mJ_per_K2_per_mol_of_atoms": 0.19, "density_g_per_cm3": 10.61, "volume_Å3_per_atom": 17.95, "magnetic_order": "none", "formation_energy_with_spin_orbit_eV_per_atom": -0.842, "band_gap_with_spin_orbit_eV": 0.0, "states_at_fermi_level_with_spin_orbit_per_eV_per_atom": 0.08, "dimensions_of_bonding": 3, "is_polar": true, "nearest_neighbours_Å": {"Pd–As": 2.47, "Hf–As": 2.63}, "neighbours": {"Hf1": "5 As (1 at 2.63, 2 at 2.69 and 2 at 2.84 Å), 6 Pd at 3.02 to 3.31 Å and 2 Hf at 3.40 and 3.49 Å", "Hf2": "5 As (3 at 2.76 and 2 at 2.87 Å), 6 Pd at 2.92 to 3.25 Å and 4 Hf (1 at 3.40, 1 at 3.49 and 2 at 3.54 Å)", "Hf3": "5 As (2 at 2.73, 1 at 2.79 and 2 at 2.88 Å), 6 Pd at 2.91 to 3.20 Å and 2 Hf at 3.54 Å", "Pd1": "4 As (1 at 2.50, 2 at 2.56 and 1 at 2.73 Å), 2 Pd at 2.78 Å and 4 Hf (1 at 2.92, 2 at 2.94 and 1 at 3.31 Å) [PdAs₄ tetrahedron, angles 97 to 117°]", "Pd2": "4 As (1 at 2.47, 2 at 2.53 and 1 at 2.69 Å), 2 Pd at 2.92 Å and 4 Hf (1 at 3.02, 2 at 3.03 and 1 at 3.25 Å) [PdAs₄ tetrahedron, angles 92 to 120°]", "Pd3": "4 As (2 at 2.52, 1 at 2.54 and 1 at 2.72 Å), 2 Pd at 2.92 Å and 5 Hf (2 at 2.97, 2 at 3.04 and 1 at 3.20 Å) [PdAs₄ tetrahedron, angles 92 to 120°]", "Pd4": "4 As (1 at 2.51, 2 at 2.59 and 1 at 2.72 Å), 2 Pd at 2.78 Å and 5 Hf (1 at 2.91, 2 at 3.00 and 2 at 3.03 Å) [PdAs₄ tetrahedron, angles 97 to 116°]", "As1": "4 Pd (1 at 2.50, 2 at 2.52 and 1 at 2.69 Å) and 3 Hf (2 at 2.73 and 1 at 2.76 Å)", "As2": "4 Pd (1 at 2.47, 2 at 2.59 and 1 at 2.73 Å) and 3 Hf (1 at 2.63 and 2 at 2.88 Å)", "As3": "4 Pd (1 at 2.54, 2 at 2.56 and 1 at 2.72 Å) and 4 Hf (2 at 2.69 and 2 at 2.87 Å)", "As4": "4 Pd (1 at 2.51, 2 at 2.53 and 1 at 2.72 Å) and 5 Hf (2 at 2.76, 1 at 2.79 and 2 at 2.84 Å)"}, "lowest_mixture_of_other_formulas": [{"formula": "HfAs", "space_group": "P6_3/mmc", "share_of_atoms": 0.364, "formation_energy_eV_per_atom": -1.151, "structure_is_from": "the Materials Project"}, {"formula": "HfPd3", "space_group": "P6_3/mmc", "share_of_atoms": 0.364, "formation_energy_eV_per_atom": -0.881, "structure_is_from": "the Materials Project"}, {"formula": "PdAs2", "space_group": "Pa-3", "share_of_atoms": 0.273, "formation_energy_eV_per_atom": -0.345, "structure_is_from": "the Materials Project"}], "energy_above_that_mixture_meV_per_atom": -14}, "notes_on_the_results": {"notes": ["Through its 5 As, Hf1 shares edges with 4 Hf and 6 Pd, and corners with 8 Hf (Hf–As–Hf 133 to 138°) and 8 Pd. Through its 5 As, Hf2 shares edges with 6 Hf and 6 Pd, and corners with 4 Hf (Hf–As–Hf 137 to 138°) and 8 Pd. Through its 5 As, Hf3 shares edges with 4 Hf and 6 Pd, and corners with 4 Hf (Hf–As–Hf 133 to 135°) and 8 Pd. Through its 4 As, Pd1 shares edges with 4 Hf and 2 Pd, and corners with 6 Hf and 8 Pd (Pd–As–Pd 99 to 129°). Through its 4 As, Pd2 shares edges with 4 Hf and 2 Pd, and corners with 8 Hf and 8 Pd (Pd–As–Pd 101 to 129°). Through their 4 As, Pd3 and Pd4 each share edges with 5 Hf and 2 Pd, and corners with 5 Hf and 8 Pd (Pd–As–Pd 97 to 129°).", "The relaxed crystal is itself among the listed phases, one from OQMD.", "No lower state came from starting with parallel spins.", "It has no gap, as the valence and conduction bands overlap, by at least 0.26 eV.", "With spin–orbit coupling it has no gap, as the valence and conduction bands overlap by at least 0.24 eV. Without it there is none, as they overlap by at least 0.26 eV. The two overlaps come from different k-points, so a change in them needn't all be the coupling's."]}, "run_times": {"relaxation_and_ground_state": ["The learned potential PET-MAD, first guess at the structure, which DFT may not use (11 atoms): 15 s on 4 vCPUs (AMD EPYC).", "r²SCAN single point, 2 runs (11 atoms): 24 s (168 k-points, light settings) and 38 s (54 k-points, spin-polarised) on 4 vCPUs (AMD EPYC).", "r²SCAN single point, 3 runs (11 atoms): from 17 s (168 k-points, spin-polarised, light settings) to 24 s (450 k-points) on 16 vCPUs (AMD EPYC), summing to 58 s.", "r²SCAN relaxation (11 atoms, 192 k-points, 6 steps): 34 s on 16 vCPUs (AMD EPYC).", "r²SCAN single point with band energies, 3 runs (11 atoms, 216 k-points): from 26 s (bands at 38 k-points) to 1.7 min (bands at 1,048 k-points) on 16 vCPUs (AMD EPYC), summing to 2.7 min.", "r²SCAN single point with band energies (11 atoms, 216 k-points, bands at 11 k-points): 48 s on 4 vCPUs (AMD EPYC).", "r²SCAN single point with density of states (11 atoms, 96 k-points, 768-point k-mesh for the density of states): 27 s on 16 vCPUs (AMD EPYC).", "r²SCAN+SOC single point with density of states (11 atoms, 96 k-points, 768-point k-mesh for the density of states): 2.3 min on 16 vCPUs (AMD EPYC).", "r²SCAN+SOC single point with band energies (11 atoms, 96 k-points, bands at 16 k-points): 43 s on 16 vCPUs (AMD EPYC).", "Together these used 2.2 vCPU-hours."]}}